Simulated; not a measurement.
{"formula": "Rb5H3Cl2", "space_group": "C2/m", "property": "band gap", "method": {"name": "HSE06, without phonons or spin–orbit coupling, but for the values that name the coupling", "program": "dft"}, "notes": ["Coordinates of k are in the reciprocal axes of the conventional cell."], "structure": {"cell": {"a": 15.374, "b": 4.324, "c": 11.043, "beta": 125.5}, "sites": [["Rb", "2a", 0, 0, 0], ["Rb", "4i", 0.0885, 0, 0.4102], ["Rb", "4i", 0.3016, 0, 0.1878], ["H", "2d", 0, 0.5, 0.5], ["H", "4i", 0.1139, 0, 0.8752], ["Cl", "4i", 0.328, 0, 0.7326]], "relaxed_in": "r²SCAN+rVV10", "starting_structure": "a calculated one from the Alexandria database"}, "values": {"band_gap_eV": 4.16, "gap_type": "indirect", "valence_top_at": "zone-boundary point k = (0.5, 0.5, 0)", "conduction_bottom_at": "zone-boundary point k = (1, 0, −0.5)", "least_direct_gap_eV": 4.42, "least_direct_gap_at": "zone-boundary point k = (1, 0, −0.5)", "band_gap_with_spin_orbit_eV": 4.16}, "ground_state": {"method": "r²SCAN+rVV10", "program": "dft", "energy_above_hull_meV_per_atom": 21, "band_gap_eV": 3.47, "magnetic_order": "none"}, "notes_on_the_results": {"notes": ["Spin–orbit coupling doesn't change the gap in r²SCAN on this structure, and so is taken not to change HSE06's."], "on_the_method": {"known_error": "In our tests on ten ionic halides to which it gave 4 to 6 eV, HSE06 was 1.1 to 2.6 eV narrower than the measured band gap."}}, "run_times": {"this_property": ["HSE06 single point with band energies (10 atoms, 24 k-points, bands at 4 k-points): 17 s on 16 vCPUs (Intel Xeon).", "r²SCAN single point, 2 runs (10 atoms): 9 s (36 k-points) and 14 s (135 k-points) on 4 vCPUs (Intel Xeon).", "r²SCAN single point with band energies (10 atoms, 36 k-points, bands at 88 k-points): 12 s on 16 vCPUs (Intel Xeon).", "r²SCAN single point with band energies, 2 runs (10 atoms, 36 k-points): 10 s (bands at 11 k-points) and 19 s (bands at 54 k-points) on 4 vCPUs (Intel Xeon).", "r²SCAN+SOC single point with band energies (10 atoms, 36 k-points, with a search for the band edges over many further k-points): 8 s on 16 vCPUs (Intel Xeon).", "Together these used 13 vCPU-minutes.", "Of these, the runs added for a study of the band edges with spin–orbit coupling (methods run: r²SCAN, r²SCAN+SOC) used 8.8 vCPU-minutes.", "A calculation may also rest on runs that weren't added for it."]}}